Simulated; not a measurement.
{"formula": "GaSb", "space_group": "F-43m", "property": "barrier to an ion's migration", "of": {"ion": "Sb", "charge": -3, "mechanism": "vacancy", "path": "the easiest"}, "method": {"name": "r²SCAN+rVV10 in a supercell, on paths from nudged elastic bands in the learned potential PET-MAD", "program": "The DFT code, with UPET 0.3.1 and ASE 3.30 for the paths", "known_error": "Ions with a charge of over 2, whose supercells err more, weren't tested against measurements, but plain r²SCAN missed 15 measured barriers of other vacancies by 0.12 eV on average."}, "notes": ["Within one search, any second potential only recalculates the energies, with no atom moved, and its figures aren't given here.", "The values leave out spin–orbit coupling.", "The remaining notes are on the crystal's structure and ground state.", "Without spin–orbit coupling, a narrow gap in r²SCAN+rVV10 of a compound of Sb, Te, Hg or Tl can be too wide as well as too narrow.", "With spin–orbit coupling a gap in r²SCAN+rVV10 is usually too narrow, so it needn't be nearer the real one than the gap without."], "caution": "Some of these results are doubtful; see the notes after them.", "values": {"barrier_eV": null}, "structure": {"cell": {"a": 6.104}, "sites": [["Ga", "4a", 0, 0, 0], ["Sb", "4c", 0.25, 0.25, 0.25]], "relaxed_in": "r²SCAN+rVV10", "starting_structure": "a calculated one from the Materials Project"}, "ground_state": {"method": "r²SCAN+rVV10", "program": "dft", "energy_above_hull_meV_per_atom": 0, "magnetic_order": "none"}, "notes_on_the_results": {"notes": ["No barrier is given, since with the charge of Sb as a simple ion, the vacancy's supercell has no gap left, so either that isn't its charge or the supercell is too small.", "The search ran in the learned potential PET-MAD, in a supercell of 54 atoms that repeats every 12.9 Å, with the crystal's lattice held. The vacancy is made by removing Sb³⁻, against a uniform background charge. A real vacancy may take a lower charge than that.", "Energies are counted from the vacancy's lowest form, and the potential's values, in the same supercell, are in brackets. Those come from structures that the potential relaxed and DFT didn't. The hop calculated in r²SCAN+rVV10 is one of 4.32 Å along ⟨110⟩, with its saddle at 1.24 eV (1.96).", "The potential's own energies, on structures that it relaxed and DFT didn't, give 1.96 eV in this supercell. Taken as they stand, DFT's give a path in all three directions at 1.24 eV. That figure fails a check, so it may be far off, and doesn't count as a value.", "The potential's own figures are also in doubt, since the top of a hop that may decide the barrier changes from 1.96 to 1.41 eV between supercells of 54 and 324 atoms."]}, "run_times": {"this_property": ["The learned potential PET-MAD, relaxations and nudged elastic bands for a vacancy's hops (53 atoms, at least 1 path, minima and saddles relaxed again with 323 atoms): 2.4 min on 16 vCPUs (AMD EPYC).", "The learned potential PET-MAD, finite-difference Hessian to precondition DFT's steps, 2 runs (53 atoms): 27 to 30 s each on 4 vCPUs (Intel Xeon).", "r²SCAN+rVV10 single point, 15 runs (53 atoms, 4 k-points, charged cell): 64 s to 2.0 min each on 16 vCPUs, summing to 22 min.", "Together these used 6.6 vCPU-hours."]}}